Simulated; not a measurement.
{"formula": "Cs2TlMoCl6", "space_group": "Fm-3m", "property": "magnetic ground state among collinear orders", "method": {"name": "r²SCAN+U+rVV10 (U = 2.7 eV on Mo)", "program": "dft", "known_error": "On oxides and halides with a U in our tests, it told rightly whether a magnet has a net moment or is an antiferromagnet in 158 of 184, missed measured ordered moments by 0.3 μB on average, and gave an order to 10 of 11 that really have none. Its competing phases and elements may have used any of our builds. Put on one zero, their energies agreed within 0.13 meV per atom in nine of ten, but about one magnetic run in fifty ended in another state."}, "notes": ["The moments are spins alone, and a site's is that within a sphere whose radius is about 0.4 of its atom's shortest bond. That holds only a third to three quarters of a 4d or 5d ion's spin.", "The values with spin–orbit coupling rest on a further run, with no atom moved and the spins started along c. All the others leave it out."], "caution": "Some of these results are doubtful; see the notes after them.", "values": {"magnetic_order": "antiferromagnetic", "kind_of_order_is_decided_in_this_method": true, "net_moment_μB_per_formula_unit": 0.0, "site_moments_μB": {"Mo": [2.15, -2.15]}, "with_spin_orbit": {"sizes_of_spin_moments_μB": {"Mo": 2.14}}, "without_it_on_the_same_k_points": {"sizes_of_spin_moments_μB": {"Mo": 2.15}}, "list_of_orders": [{"order": "the ground state's order (spins opposed in half of the Mo–Mo pairs at 7.69 Å)", "energy_meV_per_magnetic_atom": -2.2}, {"order": "spins opposed in 2/3 of the Mo–Mo pairs at 7.69 Å", "energy_meV_per_magnetic_atom": -1.3}, {"order": "parallel spins", "energy_meV_per_magnetic_atom": 0}, {"order": "no moments", "energy_meV_per_magnetic_atom": 3472}]}, "structure": {"cell": {"a": 10.876}, "sites": [["Cs", "8c", 0.25, 0.25, 0.25], ["Tl", "4a", 0, 0, 0], ["Mo", "4b", 0.5, 0.5, 0.5], ["Cl", "24e", 0.2735, 0, 0]], "relaxed_in": "r²SCAN+U+rVV10 (U = 2.7 eV on Mo)", "starting_structure": "a calculated one from the Alexandria database"}, "ground_state": {"method": "r²SCAN+U+rVV10", "program": "dft", "energy_above_hull_meV_per_atom": 9}, "notes_on_the_results": {"notes": ["By their coarse meshes of k-points, the list's energies can be several meV off.", "Spins are opposed in half of the Mo–Mo pairs at 7.69 Å and in all at 10.88 Å. The spins form alternating (111) layers, 6.3 Å apart. With its spins parallel, the net moment is 3.00 μB per formula unit, which counts the spin outside the spheres too.", "This is the lowest state found from four collinear starts. The list's distances and energies, per Mo, are from rougher runs with fewer k-points, on the structure relaxed from parallel spins. With the full k-points, and relaxed only where that promised a gain, this state lies 2.2 meV per Mo below parallel spins. Relaxing this order promised next to no gain, so its structure is the one to which the parallel start relaxed. In the list, the state at +3472 is a metal.", "The gap in r²SCAN+U+rVV10 may be too narrow, but a U on Mo or W can also open a gap in a crystal that is really a metal."]}}